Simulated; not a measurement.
{"formula": "ZnS", "space_group": "P3m1", "property": "Pockels effect", "method": {"name": "r²SCAN perturbation theory for χ⁽²⁾, the Raman tensors, the Born charges and the vibrations at Γ, in a clamped cell at 0 K and at low optical frequency", "program": "The DFT code, with our own scripts for combining those by Veithen, Gonze and Ghosez's formula", "known_error": "In our tests on ten bulk crystals with gaps over 1.5 eV in r²SCAN, a main entry was typically 16% from the measured one and 0.6 to 1.3 times it, but three or four times off against films of AlN and GaN, and other entries were rougher."}, "notes": ["r is in Voigt's notation, with x along a and z along c. Symmetry gives the entries that aren't listed, and all change sign in the inverted crystal.", "Each largest value is over all polarisations of the light and directions of the field. The field's sense, which isn't given, is the one that makes r positive, and its parts' signs follow that.", "A field E changes the refractive index n by −n³rE/2.", "The remaining notes are on the crystal's structure and ground state.", "The gap in r²SCAN is typically 20 to 30% too narrow, by our tests."], "values": {"largest_r_pm_per_V": 2.03, "largest_n3r_pm_per_V": 25.8, "largest_n3r_over_the_permittivity_along_the_field_pm_per_V": 2.99, "of_the_largest_r": {"light_polarised": "along c", "field": "along c", "electrons_part_pm_per_V": 1.54, "ions_part_pm_per_V": 0.49, "clamped_permittivity_along_the_field": 8.63, "vibrations_that_give_most": [{"frequency_cm-1": 272, "part_pm_per_V": 0.49, "kinetic_energy": "67% on S and 33% on Zn"}]}, "r_pm_per_V": {"r33": -2.03, "r13": 0.96, "r51": 0.96, "r22": 0.0}, "electrons_parts_pm_per_V": {"r33": -1.54, "r13": 0.69, "r51": 0.68, "r22": 0.0}, "ions_parts_pm_per_V": {"r33": -0.49, "r13": 0.28, "r51": 0.28, "r22": 0.0}, "refractive_indices_for_light_polarised": {"across c": 2.322, "along c": 2.333}}, "measured": ["Measured on ZnS (phase not stated): refractive index 2.356 (at 589 nm, in the basal plane).", "Measured on ZnS (wurtzite, P63mc): refractive index 2.38 (at 589 nm, along c).", "Measured on ZnS (P63mc): refractive index 2.368 (single crystal, at 589 nm, in the basal plane, 298 K, uniaxial crystal).", "Measured on ZnS (wurtzite, P63mc): refractive index 2.35 (single crystal, at 671 nm, along c, artificial crystals, microscope).", "Measured on ZnS (P63mc): refractive index 2.363 (single crystal, at 600 nm, in the basal plane, uniaxial crystal).", "Measured on ZnS (P63mc): refractive index 2.356 (single crystal, at 633 nm, along c, uniaxial crystal)."], "structure": {"cell": {"a": 3.809, "c": 24.933}, "sites": [["Zn", "1a", 0, 0, 0], ["Zn", "1a", 0, 0, 0.2502], ["Zn", "1a", 0, 0, 0.5004], ["Zn", "1b", "1/3", "2/3", 0.125], ["Zn", "1b", "1/3", "2/3", 0.3754], ["Zn", "1b", "1/3", "2/3", 0.7502], ["Zn", "1c", "2/3", "1/3", 0.6252], ["Zn", "1c", "2/3", "1/3", 0.8752], ["S", "1a", 0, 0, 0.0936], ["S", "1a", 0, 0, 0.3439], ["S", "1a", 0, 0, 0.594], ["S", "1b", "1/3", "2/3", 0.2187], ["S", "1b", "1/3", "2/3", 0.4691], ["S", "1b", "1/3", "2/3", 0.8439], ["S", "1c", "2/3", "1/3", 0.7188], ["S", "1c", "2/3", "1/3", 0.9688]], "relaxed_in": "r²SCAN", "starting_structure": "a calculated one from the Materials Project"}, "ground_state": {"method": "r²SCAN", "program": "dft", "energy_above_hull_meV_per_atom": 0, "magnetic_order": "none"}, "notes_on_the_results": {"notes": ["The electrons' response keeps r²SCAN's own gap, which is about 2.7 eV on its k-mesh, though a mesh can miss the band edges. The cell is clamped, as above its acoustic resonances, so the part that a piezoelectric strain adds is left out.", "The product n³r is largest for about the same light and field as r.", "The ratio of n³r to the clamped permittivity along the field is largest for about the same light and field as r."]}, "run_times": {"this_property": ["r²SCAN DFPT Raman tensors and χ⁽²⁾ with their ground state (16 atoms, 36 k-points, 162-point k-mesh for the density and further k-points of its own for the field's response): 3.7 min on 16 vCPUs (AMD EPYC).", "r²SCAN DFPT Γ-point phonons, permittivity and Born charges with their ground state (16 atoms, 98 k-points, further k-points of its own for the field's response): 85 s on 16 vCPUs (AMD EPYC).", "Together these used 82 vCPU-minutes."]}}